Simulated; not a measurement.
{"formula": "Ba2SrPd2", "space_group": "Immm", "property": "Bader charges", "method": {"name": "r²SCAN, with Bader's analysis of the density", "program": "our DFT code", "known_error": "In our tests on over 100 crystals, our DFT code's and VASP's mean charges of an element differed by 0.01 e in the median, and by about 0.3 e at most, in perchlorates, where our DFT code's match a calculation with all the electrons."}, "notes": ["A Bader charge is not an oxidation state: in a salt it's usually smaller, and in an alloy it also counts how the atoms share the space.", "Our own script averages the atoms' charges, and gives any maximum of the density on a bond between two like atoms of a non-metal or metalloid to those atoms.", "Electrons between the atoms, as in an electride, count as an atom's unless the density has a maximum there."], "values": {"mean_charges_e": {"Ba": 1.01, "Sr": 1.16, "Pd": -1.59}, "mean_basin_volumes_Å3": {"Ba": 35.0, "Sr": 25.8, "Pd": 40.7}}, "structure": {"cell": {"a": 4.342, "b": 7.386, "c": 11.045}, "sites": [["Ba", "4i", 0, 0, 0.3192], ["Sr", "2b", 0, 0.5, 0.5], ["Pd", "4g", 0, 0.31, 0]], "relaxed_in": "r²SCAN", "starting_structure": "a calculated one from the Alexandria database"}, "ground_state": {"method": "r²SCAN", "program": "our DFT code", "energy_above_hull_meV_per_atom": 60, "magnetic_order": "none"}, "run_times": {"this_property": ["Our DFT code, r²SCAN single point with Bader charges (5 atoms, 540 k-points): 26 s on 4 vCPUs (Intel Xeon)."]}}